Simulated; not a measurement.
{"formula": "RhCu", "space_group": "R-3m", "property": "magnetic ground state among collinear orders", "method": {"name": "r²SCAN", "program": "dft", "known_error": "On metals with no moment on V to Ni or in an f shell in our tests, it told rightly whether a magnet has a net moment or is an antiferromagnet in 4 of 7, gave moments to 7 of 18 that have no magnetic order, and made weak magnets' moments several times too large. Its competing phases and elements may have used any of our builds. Put on one zero, their energies agreed within 0.13 meV per atom in nine of ten, but about one magnetic run in fifty ended in another state."}, "notes": ["The moments are spins alone, and a site's is that within a sphere whose radius is about 0.4 of its atom's shortest bond."], "caution": "Some of these results are doubtful; see the notes after them.", "structure": {"cell": {"a": 2.646, "c": 12.688}, "sites": [["Rh", "3a", 0, 0, 0], ["Cu", "3b", 0, 0, 0.5]], "relaxed_in": "r²SCAN", "starting_structure": "a calculated one from the Materials Project"}, "values": {"magnetic_order": "ferromagnetic", "kind_of_order_is_decided_in_this_method": false, "net_moment_μB_per_formula_unit": 0.38, "magnetisation_T": 0.17, "site_moments_μB": {"Rh": 0.33, "Cu": 0.06}, "spin_polarisation_at_fermi_level_percent": -32, "list_of_orders": [{"order": "parallel spins", "energy_meV_per_magnetic_atom": 0}, {"order": "no moments", "energy_meV_per_magnetic_atom": 3.4}, {"order": "spins opposed in all of the Rh–Rh pairs at 4.50 Å (0.2 μB on Rh)", "energy_meV_per_magnetic_atom": 5.0}]}, "ground_state": {"method": "r²SCAN", "program": "dft", "energy_above_hull_meV_per_atom": 62}, "notes_on_the_results": {"notes": ["By their coarse meshes of k-points, the list's energies can be several meV off.", "The polarisation is averaged over about 0.1 eV, and is negative since it favours the minority spin.", "Another structure of this formula, one from Alexandria in space group P4/nmm, lies 27 meV per atom below the crystal.", "The magnetic order is undecided, since the lowest states are too close to rank with confidence. One of them has no moments, and the values are for another. DFT often gives a metal weak moments that the real one lacks, so this one's may not be real.", "This is the lowest state found from five collinear starts. The list's distances and energies, per Rh, are from rougher runs with fewer k-points, on the structure relaxed from parallel spins. With the two compared states relaxed and with the full k-points, the best other state lies 3.9 meV per Rh higher.", "The ground state leaves out spin–orbit coupling, which is strong on Rh, and can change or remove the moments, and with them the order and any gap."]}}